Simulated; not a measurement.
{"formula": "RbYCuCl5", "space_group": "C2/c", "property": "spin–orbit splittings at the band edges", "method": {"name": "r²SCAN with spin–orbit coupling", "program": "dft", "known_error": "In our tests on 11 semiconductors with no atom heavier than tellurium, r²SCAN's split-off energies were typically 5% under the measured ones (in Carrier and Wei, arXiv:cond-mat/0403409), while its gaps are usually too narrow, and its spin splittings have had only one test against measurement (Sakano et al., arXiv:1205.3005)."}, "notes": ["The bands, and so the gap, were made self-consistent with spin–orbit coupling, with no atom moved.", "The crystal has an inversion, which with time reversal keeps every level twofold, so no band's spins are split.", "The remaining notes are on the crystal's structure and ground state.", "r²SCAN binds monovalent Cu in halides too weakly against divalent Cu and the metal, by 0.3 to 0.5 eV for each Cu atom in our tests against measurement. So it makes the real CuCl, CuBr and CuI unstable, and halides with less Cu too stable.", "r²SCAN+rVV10 puts Cu's and Ag's filled d levels too high, so such a compound's gap is typically 1 to 2 eV too narrow, and can close."], "values": {"r²SCAN_gap_without_the_coupling_eV": 2.45, "r²SCAN_gap_with_the_coupling_eV": 2.41, "valence_top_at": "Γ", "conduction_bottom_at": "Γ", "valence_spin_splitting_meV": 0, "valence_spin_splitting_coefficient_α_eV_Å": 0, "conduction_spin_splitting_meV": 0, "conduction_spin_splitting_coefficient_α_eV_Å": 0}, "structure": {"cell": {"a": 8.603, "b": 11.575, "c": 9.736, "beta": 111.14}, "sites": [["Rb", "4e", 0, 0.3579, 0.25], ["Y", "4a", 0, 0, 0], ["Cu", "4e", 0, 0.6876, 0.25], ["Cl", "4e", 0, 0.0833, 0.25], ["Cl", "8f", 0.1125, 0.2046, 0.61], ["Cl", "8f", 0.1927, 0.4225, 0.9369]], "relaxed_in": "r²SCAN+rVV10", "starting_structure": "a calculated one from the Alexandria database"}, "ground_state": {"method": "r²SCAN+rVV10", "program": "dft", "energy_above_hull_meV_per_atom": 55, "magnetic_order": "none"}, "notes_on_the_results": {"notes": ["Without the coupling, neither edge is a threefold level that lies clear of the other bands, so no split-off energy is given."]}, "run_times": {"this_property": ["r²SCAN single point (16 atoms, 24 k-points): 14 s on 4 vCPUs (Intel Xeon).", "r²SCAN single point (16 atoms, 100 k-points): 21 s on 16 vCPUs (Intel Xeon).", "r²SCAN single point with band energies (16 atoms, 24 k-points, bands at 55 k-points): 16 s on 16 vCPUs (Intel Xeon).", "r²SCAN single point with band energies (16 atoms, 24 k-points, bands at 13 k-points): 19 s on 4 vCPUs (Intel Xeon).", "r²SCAN+SOC single point with band energies (16 atoms, 24 k-points, with a search for the band edges over many further k-points): 32 s on 16 vCPUs (Intel Xeon).", "Together these used 21 vCPU-minutes."]}}